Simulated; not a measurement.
{"formula": "Mg2Au8Sn", "space_group": "Immm", "property": "electric field gradients and quadrupole couplings", "method": {"name": "r²SCAN", "program": "dft", "known_error": "These runs use's own PAW data, which differ from the ground state's."}, "notes": ["The gradients are for atoms at rest. Vzz is the tensor's principal value of largest size. A coupling is the size of eQVzz/h, for the isotope's tabulated quadrupole moment Q (Stone, IAEA, INDC(NDS)-0833, 2021). A site's number counts its element's sites in the structure's order.", "Spin–orbit coupling is left out, which can move the gradients at and beside Au and Sn. In our tests it moved some heavy elements' by next to nothing, and Bi's in Bi₂Se₃ by over half."], "caution": "Some of these results are doubtful; see the notes after them.", "structure": {"cell": {"a": 4.556, "b": 6.785, "c": 13.087}, "sites": [["Mg", "4i", 0, 0, 0.1931], ["Au", "4g", 0, 0.2082, 0], ["Au", "4j", 0.5, 0, 0.3285], ["Au", "8l", 0, 0.2884, 0.3565], ["Sn", "2c", 0.5, 0.5, 0]], "relaxed_in": "r²SCAN", "starting_structure": "a calculated one from the Alexandria database"}, "values": {"sites": {"Mg": {"Vzz_1e21_V_per_m2": -1.25, "asymmetry": 0.3, "isotope": "25Mg", "quadrupole_coupling_size_MHz": 6.0, "highest_NQR_line_MHz": 1.77}, "Au1": {"Vzz_1e21_V_per_m2": -3.55, "asymmetry": 0.41, "Vzz_axis": "along c", "isotope": "197Au", "quadrupole_coupling_size_MHz": 47.0, "highest_NQR_line_MHz": 24.1}, "Au2": {"Vzz_1e21_V_per_m2": 11.0, "asymmetry": 0.46, "Vzz_axis": "along a", "isotope": "197Au", "quadrupole_coupling_size_MHz": 146, "highest_NQR_line_MHz": 75.3}, "Au3": {"Vzz_1e21_V_per_m2": 12.6, "asymmetry": 0.9, "Vzz_axis": "towards a neighbouring Mg", "isotope": "197Au", "quadrupole_coupling_size_MHz": 166, "highest_NQR_line_MHz": 93.8}, "Sn": {"Vzz_1e21_V_per_m2": 15.9, "asymmetry": 0.32}}}, "ground_state": {"method": "r²SCAN", "program": "dft", "energy_above_hull_meV_per_atom": 73, "magnetic_order": "none"}, "notes_on_the_results": {"notes": ["At Au1, a coarser mesh of k-points changes the gradient by 8%.", "By Löwdin's projections in the DFT code, Au1's d orbitals hold 9.77 electrons, and dxy + dx²−y² − (dxz + dyz)/2 − dz² is 0.00, with z along the axis of Vzz; Au2's d orbitals hold 9.78 electrons, and dxy + dx²−y² − (dxz + dyz)/2 − dz² is −0.01, with z along the axis of Vzz; Au3's d orbitals hold 9.77 electrons, and dxy + dx²−y² − (dxz + dyz)/2 − dz² is −0.05, with z along the axis of Vzz. These counts move charge from anions to cations, so they compare only between sites with like neighbours, and to about 0.03 electron. A positive imbalance makes Vzz more positive, but uneven p orbitals, which aren't counted, often outweigh it.", "The gradient at Au1, Au2 and Au3 is less sure than the known error says. Those of linear gold(I) were 11 to 38% too small, and those of square-planar gold(III) up to 1.9 mm/s off, most of all where the measured one is near zero.", "At Mg and Sn, a coarser mesh of k-points may change the gradient by up to a quarter, or by 0.04 × 10²¹ V/m² where it is small.", "Where the asymmetry is near 1, Vzz's sign and axis say little.", "The remaining notes are on the crystal's structure and ground state.", "The crystal's relaxation began in space group C2/m with 11 atoms in the primitive cell, and ended within 0.03 Å of the higher symmetry of space group Immm."]}, "run_times": {"this_property": ["r²SCAN single point with electric field gradients (11 atoms, 960 k-points): 96 s on 4 vCPUs (Intel Xeon).", "r²SCAN single point with electric field gradients on a coarser k-mesh as a check (11 atoms, 480 k-points): 14 s on 4 vCPUs (AMD EPYC).", "r²SCAN single point (11 atoms, 480 k-points): 46 s on 4 vCPUs (AMD EPYC).", "Together these used 10 vCPU-minutes."]}}